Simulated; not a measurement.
{"formula": "MgCdTe2", "space_group": "I-42d", "property": "point defect", "of": {"defect": "interstitial Cd"}, "method": {"name": "r²SCAN+rVV10 supercell at one k-point, searched from several starting structures in PBEsol, corrected for its size, and set against HSE06's band edges", "program": "VASP 6.6.1, with our DFT code for the band edges and the permittivity, and pydefect 0.10.1 for the correction", "known_error": "This sort of defect wasn't checked systematically, but donors' levels deeper than 0.1 eV were 0.4 eV from measured ones on average, and anion vacancies' 0.6 eV; formation energies were 0.5 eV off for Schottky and Frenkel pairs, nearly all in halides, and a like calculation of neutral oxygen vacancies was 0.8 eV off."}, "notes": ["Charges from +2 to 0 were calculated, in a supercell of 48 atoms whose images lie 12.1 Å apart. There, at one mean-value k-point, away from Γ, VASP relaxed 14 defect structures with PBEsol, and then, with r²SCAN+rVV10, the best at each charge that the defect held. A relaxation stops, often at its first step in the second functional, once it is predicted to gain under 4 meV more in the first or 8 meV in the second, and that gain is counted. One that runs out of steps may have up to 50 meV left. The size correction (after Kumagai and Oba) uses a static permittivity of 8.6 to 8.7 by axis.", "Each charge's spin was chosen in PBEsol, at a k-point that splits degenerate levels, so a higher one may be the true one. Only its likeliest places were calculated, so a lower one may have been missed. Only the nearest neighbours are listed, so longer bonds may be left out. HSE06 often makes so wide a gap too narrow, by a few tenths of an eV or, in the widest, by over 2 eV, so levels may lie further from one edge or both than is given, and one just inside the true gap may be missed. The edges' error also passes into the formation energies of charged states, and of those with a shallow or localised carrier.", "The remaining notes are on the crystal's structure and ground state.", "The gap in r²SCAN+rVV10 is typically 20 to 30% too narrow, by our tests.", "With spin–orbit coupling a gap in r²SCAN+rVV10 is usually too narrow, so it needn't be nearer the real one than the gap without."], "structure": {"cell": {"a": 6.471, "c": 12.977}, "sites": [["Mg", "4a", 0, 0, 0], ["Cd", "4b", 0, 0, 0.5], ["Te", "8d", 0.2441, 0.25, 0.125]], "relaxed_in": "r²SCAN+rVV10", "starting_structure": "a calculated one from the Materials Project"}, "values": {"host_band_gap_eV": 2.45, "stable_charges": [2, 0], "further_charges_may_be_stable": true, "transition_levels": [{"charges": "+2/0", "above_valence_band_eV": 1.63, "below_conduction_band_eV": 0.82}], "formation_energy_with_fermi_level_at_valence_band_top_eV": {"+2": -1.21, "+1": 0.46, "0": 2.06}, "formation_energy_with_fermi_level_in_mid_gap_eV": 1.24, "growth_for_these_energies": {"favours_the_defect": "most", "chemical_potentials_from_elements_at_0_K_eV": {"Cd": 0.0}, "in_equilibrium_with": ["elemental Cd"]}, "opposite_growth": {"chemical_potentials_from_elements_at_0_K_eV": {"Cd": -0.94}, "in_equilibrium_with": ["solid MgTe₂ from the Materials Project"], "adds_to_formation_energy_eV": 0.95}, "capture_of_a_carrier": {"charge_before": 0, "captures": "hole", "zero_phonon_line_eV": 1.59, "relaxation_energy_eV": 0.27, "mean_phonon_energy_meV": 20, "huang_rhys_factor": null, "classical_barrier_to_nonradiative_capture_eV": null, "emission_peak_if_radiative_eV": 1.32, "emission_width_at_300_K_eV": 0.29}}, "ground_state": {"method": "r²SCAN+rVV10", "program": "our DFT code", "energy_above_hull_meV_per_atom": 3, "magnetic_order": "none"}, "notes_on_the_results": {"notes": ["Aligned by the mean electrostatic potential, HSE06's valence-band top lies 0.25 eV below r²SCAN+rVV10's, and its conduction-band bottom 0.09 eV above r²SCAN+rVV10's, whose gap is 2.11 eV with the supercell's settings. These values leave out spin–orbit coupling, which narrows the ground state's gap by 0.26 eV. Unless it is said below, a deep level stays put while those edges move, so its depth changes by that edge's shift.", "The level (+2/0) takes more than one electron at once, but there the charge +1 lies 0.04 eV higher, so near that a negative U isn't shown.", "At a charge of +2, it has 4 Te at 2.78 to 2.93 Å and 1 Mg at 3.37 Å, and one Mg atom has moved 3.2 Å away from it. At a charge of 0, it has 2 Mg at 2.85 Å, 2 Cd at 2.90 Å and 6 Te at 3.31 to 3.36 Å.", "These energies put the crystal 3 meV per atom above its competing phases of other formulas, which is within the functional's error, so it is taken as level with them, which narrows the chemical potentials' range or fixes them.", "At a charge of 0 the defect can capture a hole from the valence-band top, which frees 1.59 eV. The atoms then move, and give 0.27 eV to phonons, so the emission peaks at 1.32 eV. Of that relaxation, 0.07 eV is the correction for the cell's size, mostly for the ions' polarisation beyond it. The motion and its forces are only those within the cell. By the forces that set off that motion, the phonons' mean energy is 20 meV. That makes the band 0.18 eV wide at half its height in the cold, and 0.29 eV at 300 K. The classical barrier to capture and the Huang–Rhys factor are too sensitive to the small forces that were left on the initial structure to be given. Any error in HSE06's gap passes into these energies. This capture is at the level (+1/0), 1.59 eV above the valence-band top and 0.86 eV below the conduction-band bottom. That isn't among the levels above, since the state at a charge of +1 misses being stable by 0.04 eV where it comes nearest. In that state, with one unpaired electron and 47% of the atoms' spin on one Cd, it has 2 Mg at 2.99 Å, 2 Cd at 2.99 Å and 6 Te at 3.22 to 3.27 Å. Stiff modes rule the phonons' mean energy, so a Huang–Rhys factor made from it would be a lower bound. In our tests in GaN, this method's emission peaks were 0.15 to 0.9 eV too low.", "No run was made at a negative charge, since the search stops where PBEsol shows no level of the defect's own for more electrons, so such a state isn't ruled out. At charges of +2 and 0, five of the structures began with this Cd exchanged with a nearby Mg. Low-lying results were relaxed at neighbouring charges too. The promising ones were relaxed with r²SCAN+rVV10 too, and were to count only where they lay over 0.05 eV below the best other structure. In VASP's runs with r²SCAN+rVV10, those led to a lower structure than the rest of the search did, by 0.26 eV at +2. At +2 this Cd has taken the place of one Mg, and lies 0.19 Å from that site. So the defect is there really Cd on Mg's site, with an interstitial Mg 3.37 Å away. At +2 that Mg has 4 Te at 2.79 Å and 1 Cd at 3.37 Å. No barrier between the forms was calculated, so a higher one may persist, with other levels. Not every stable charge has that form, and a level between two forms holds only in equilibrium, since the atoms have to change places. The distortions that might trap a carrier at +2 were sought only on the Cd and the atoms nearest it, which needn't include the displaced Mg. Once this Cd has the site of one Mg, and that atom lies about 5.0 Å away or more, the two are taken as separate defects, and aren't counted here. Those may together cost less.", "With the Fermi level less than 0.61 eV above the valence-band top its energy is below zero, so it would form until it had pushed the Fermi level back."]}, "run_times": {"this_property": ["Our DFT code, r²SCAN single point, 2 runs (8 atoms): 8 s (32 k-points) and 11 s (147 k-points) on 4 vCPUs (AMD EPYC).", "Our DFT code, r²SCAN single point with band energies, 3 runs (8 atoms): from 6 s (32 k-points, bands at 3 k-points) to 11 s (32 k-points, bands at 39 k-points) on 4 vCPUs (AMD EPYC), summing to 27 s.", "Our DFT code, HSE06 single point (8 atoms, 32 k-points): 25 s on 16 vCPUs (AMD EPYC).", "Our DFT code, r²SCAN DFPT Γ-point phonons, permittivity and Born charges with their ground state (8 atoms, 75 k-points, further k-points of its own for the field's response): 50 s on 16 vCPUs (AMD EPYC).", "pydefect, finite-size charge corrections, 17 runs: 2 to 6 s each on 4 vCPUs, summing to 48 s.", "Its runs, timed or not, include those on the perfect crystal, and any on an element, but not those behind its hull of competing phases."]}}